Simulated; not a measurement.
{"formula": "LiBaYCl6", "space_group": "P-31c", "property": "effective masses", "method": {"name": "r²SCAN+rVV10 without spin–orbit coupling or phonons, as the bare bands' conductivity masses, averaged over each edge's carriers at 300 K", "program": "The DFT code and BoltzTraP2 26.3.1"}, "notes": ["A carrier's mass is the harmonic mean over directions.", "The distance to the next band is the least at one k-point, among the states within 0.1 eV of the edge.", "Coordinates of k are in the reciprocal axes of the conventional cell.", "The remaining notes are on the crystal's structure and ground state.", "The gap of a halide in r²SCAN+rVV10 is typically 25 to 35% too narrow, by our tests."], "caution": "Some of these results are doubtful; see the notes after them.", "values": {"electron_mass_mₑ": 3.7, "electron_masses_by_direction_mₑ": {"in the ab plane": 3.0, "along c": 7.6}, "electron_density_of_states_mass_mₑ": 8.8, "effective_density_of_conduction_states_at_300_K_per_cm3": 6.5e+20, "conduction_bottom_at": "near k = (0.3, 0.29, 0.14)", "distance_to_the_next_conduction_band_eV": 0.0, "hole_mass_mₑ": 8.2, "hole_masses_by_direction_mₑ": {"in the ab plane": 13, "along c": 4.8}, "hole_density_of_states_mass_mₑ": 16, "effective_density_of_valence_states_at_300_K_per_cm3": 1.6e+21, "valence_top_at": "near k = (0.33, 0, 0)", "distance_to_the_next_valence_band_eV": 0.0}, "structure": {"cell": {"a": 6.715, "c": 13.202}, "sites": [["Li", "2c", "1/3", "2/3", 0.25], ["Ba", "2b", 0, 0, 0], ["Y", "2d", "2/3", "1/3", 0.25], ["Cl", "12i", 0.0076, 0.3725, 0.1368]], "relaxed_in": "r²SCAN+rVV10", "starting_structure": "a calculated one from the Alexandria database"}, "ground_state": {"method": "r²SCAN+rVV10", "program": "dft", "energy_above_hull_meV_per_atom": 51, "magnetic_order": "none"}, "notes_on_the_results": {"notes": ["With spin–orbit coupling the valence top is at Γ, so the holes' masses may differ from these.", "A check of the slopes at some points suggests that the interpolation makes the holes about 10% too heavy."], "on_the_method": {"known_error": "We have no test on bands as narrow as its electrons' and holes', whose masses depend strongly on the functional, and whose real carriers often hop as small polarons."}}, "run_times": {"this_property": ["r²SCAN+rVV10 single point with band energies, 5 runs (18 atoms, 32 k-points): from 6 s (bands at 24 k-points) to 28 s (bands at 42 k-points) on 16 vCPUs, summing to 89 s.", "r²SCAN+rVV10 single point with band energies (18 atoms, 32 k-points, bands at 2 k-points): 8 s on 4 vCPUs (AMD EPYC).", "BoltzTraP2, band interpolation and Boltzmann transport (18 atoms, 20 bands, 167 irreducible k-points): 6 s on 4 vCPUs (Intel Xeon).", "Together these used 25 vCPU-minutes."]}}